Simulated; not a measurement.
{"formula": "In3AlF6", "space_group": "Fmmm", "property": "Seebeck coefficient against doping and temperature", "of": {"carriers": "electrons"}, "method": {"name": "Boltzmann equation at a constant relaxation time, on r²SCAN's bands with spin–orbit coupling", "program": "The DFT code and BoltzTraP2 26.3.1", "known_error": "In our only tests with gaps over 1 eV in r²SCAN, on three oxides and TiCoSb, whose gaps reach 2.2 eV, it fell short of all 14 measured coefficients, typically by a third."}, "notes": ["Each mass is that of one parabolic band with as many electrons and the same conductivity or Seebeck coefficient.", "The values without an axis are for grains of all orientations side by side.", "While one sign of carrier conducts, the coefficient depends on how the relaxation time changes with energy, and not on its length. The second set of values has scattering in proportion to the density of states, which in doped crystals missed measurements by more, nearly always falling short, and sometimes had the wrong sign.", "The highest power factor is sought among the dopings of 10¹⁷ to 10²¹ per cm³ that give the coefficient the carriers' own sign, and leave the Fermi level within 0.5 eV of the gap.", "Doping only moves the Fermi level in the static crystal's bands, which is crude at 10²¹ per cm³. Phonon drag and polarons are left out, and whether the crystal can be so doped or so heated isn't calculated.", "The remaining notes are on the crystal's structure and ground state.", "The gap of a halide in r²SCAN is typically 25 to 35% too narrow, by our tests."], "structure": {"cell": {"a": 7.367, "b": 8.866, "c": 10.456}, "sites": [["In", "4a", 0, 0, 0], ["In", "8f", 0.25, 0.25, 0.25], ["Al", "4b", 0, 0, 0.5], ["F", "8h", 0, 0.2957, 0], ["F", "16n", 0.1747, 0, 0.3771]], "relaxed_in": "r²SCAN", "starting_structure": "a calculated one from the Alexandria database"}, "values": {"net_doping_per_cm3": [1e+18, 1e+19, 1e+20, 1e+21], "seebeck_coefficient_microvolt_per_K": {"300 K": [-570, -372, -183, -46], "600 K": [-649, -451, -256, -83], "900 K": [-686, -494, -297, -110]}, "seebeck_coefficient_with_scattering_by_density_of_states_microvolt_per_K": {"300 K": [-524, -329, -153, -36], "600 K": [-616, -418, -226, -73], "900 K": [-660, -469, -274, -105]}, "seebeck_coefficient_by_axis_microvolt_per_K": {"a": {"300 K": [-571, -374, -184, -48], "600 K": [-652, -454, -258, -86], "900 K": [-691, -498, -301, -115]}, "b": {"300 K": [-568, -370, -180, -29], "600 K": [-637, -439, -242, -58], "900 K": [-648, -472, -274, -79]}, "c": {"300 K": [-559, -362, -175, -32], "600 K": [-635, -437, -241, -60], "900 K": [-668, -472, -274, -79]}}, "conductivity_over_relaxation_time_1e18_per_ohm_m_s": {"300 K": [0.065, 0.65, 6.4, 57], "600 K": [0.061, 0.61, 6.1, 55], "900 K": [0.059, 0.59, 5.8, 54]}, "conductivity_over_relaxation_time_by_axis_1e18_per_ohm_m_s": {"a": {"300 K": [0.16, 1.6, 16, 150], "600 K": [0.16, 1.6, 15, 140], "900 K": [0.15, 1.5, 15, 140]}, "b": {"300 K": [0.014, 0.14, 1.4, 10], "600 K": [0.013, 0.13, 1.2, 9.3], "900 K": [0.011, 0.11, 1.1, 8.4]}, "c": {"300 K": [0.019, 0.19, 1.8, 13], "600 K": [0.017, 0.17, 1.6, 12], "900 K": [0.015, 0.15, 1.4, 11]}}, "undoped_seebeck_coefficient_microvolt_per_K": {"600 K": -312, "900 K": -261}, "undoped_seebeck_coefficient_with_scattering_by_density_of_states_microvolt_per_K": {"600 K": -146, "900 K": -189}, "undoped_seebeck_coefficient_by_axis_microvolt_per_K": {"a": {"600 K": -388, "900 K": -334}, "b": {"600 K": 463, "900 K": 346}, "c": {"600 K": -990, "900 K": -574}}, "undoped_conductivity_over_relaxation_time_1e18_per_ohm_m_s": {"600 K": 6.4e-05, "900 K": 0.0069}, "undoped_conductivity_over_relaxation_time_by_axis_1e18_per_ohm_m_s": {"a": {"600 K": 0.00015, "900 K": 0.017}, "b": {"600 K": 2.6e-05, "900 K": 0.0027}, "c": {"600 K": 1.2e-05, "900 K": 0.0013}}, "undoped_carriers_of_each_sign_per_cm3": {"600 K": 640000000000000.0, "900 K": 7.5e+16}, "fermi_level_above_the_conduction_band_bottom_eV": {"300 K": [-0.1, -0.04, 0.03, 0.2], "600 K": [-0.27, -0.15, -0.02, 0.2], "900 K": [-0.44, -0.26, -0.08, 0.18]}, "conductivity_mass_in_electron_masses": {"300 K": [0.43, 0.43, 0.44, 0.5], "600 K": [0.46, 0.46, 0.46, 0.51], "900 K": [0.48, 0.48, 0.49, 0.52]}, "seebeck_mass_in_electron_masses": {"300 K": [1.8, 1.8, 1.8, 1.5], "600 K": [1.7, 1.7, 1.7, 1.4], "900 K": [1.6, 1.6, 1.5, 1.4]}, "highest_power_factor_over_relaxation_time_1e10_W_per_m_K2_s": {"300 K": 22, "600 K": 50, "900 K": 75}, "doping_at_that_power_factor_per_cm3": {"300 K": 2e+20, "600 K": 3e+20, "900 K": 5e+20}, "seebeck_coefficient_at_that_power_factor_microvolt_per_K": {"300 K": -151, "600 K": -157, "900 K": -167}, "gap_of_these_bands_eV": 1.28}, "ground_state": {"method": "r²SCAN", "program": "dft", "energy_above_hull_meV_per_atom": 110, "magnetic_order": "none"}, "notes_on_the_results": {"notes": ["The bands have a gap of 1.28 eV, against a gap of 1.29 eV without spin–orbit coupling.", "Within 0.3 eV of their bottom, the conduction bands have minima at a point near k = (0, 0.31, 1) (2 valleys) and at a point near k = (0, 1, 0.36) (2 valleys, 0.01 eV higher). Here k is in the reciprocal axes of the conventional cell. Valleys with a barrier of under 15 meV between them count as one. Where two bands cross, the interpolation can make the crossing look like a valley.", "The sums count the calculated bands' states within 1.2 eV of the band edges, with BoltzTraP2's limit on the Fermi function's argument (fd._FD_XMAX) set to 60. For the second set, our script finds the mean squared velocity at each energy in bins of 0.005 meV, on up to eight randomly shifted k-meshes.", "BoltzTraP2 interpolated the bands from 661 k-points that symmetry leaves distinct, and misses further points near the edges by about 1 meV. As a check, the sums were repeated with those further points in the interpolation, with other random shifts. That changes the given tables of Seebeck coefficients and conductivities by 2% or less, with a coefficient's size taken as at least 86 μV/K and at most 500.", "The undoped values hang on the gap, and the coefficient above all on the assumption that electrons and holes have the same relaxation time. At 600 and 900 K they hold only for a perfect crystal, since a real one's defects can outnumber so few carriers. At 300 K so few carriers cross the gap that they aren't given."]}, "run_times": {"this_property": ["r²SCAN+SOC single point with band energies, 4 runs (10 atoms, 4×4×4 k-mesh): from 11 s (bands at 48 k-points) to 33 s (bands at 206 k-points) on 16 vCPUs (Intel Xeon), summing to 94 s.", "BoltzTraP2, band interpolation and Boltzmann transport, 2 runs (10 atoms, 4 bands): 35 s (661 irreducible k-points) and 43 s (697 irreducible k-points) on 4 vCPUs.", "BoltzTraP2, band interpolation and search for valleys (10 atoms, 4 bands, 661 irreducible k-points): 19 s on 4 vCPUs (Intel Xeon).", "Together these used 32 vCPU-minutes."]}}